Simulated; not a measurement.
{"formula": "Rb2PtS2", "space_group": "Cmc2_1", "property": "effective masses", "method": {"name": "r²SCAN+rVV10 without spin–orbit coupling or phonons, as the bare bands' conductivity masses, averaged over each edge's carriers at 300 K", "program": "The DFT code and BoltzTraP2 26.3.1", "known_error": "In our tests against HSE06 with spin–orbit coupling, r²SCAN's mean masses were 8% off for the electrons of 12 semiconductors and 13% off for the holes of nine, which were mostly too light."}, "notes": ["A carrier's mass is the harmonic mean over directions.", "The distance to the next band is the least at one k-point, among the states within 0.1 eV of the edge.", "Coordinates of k are in the reciprocal axes of the conventional cell.", "The remaining notes are on the crystal's structure and ground state.", "The gap in r²SCAN+rVV10 is typically 20 to 30% too narrow, by our tests."], "structure": {"cell": {"a": 3.635, "b": 12.014, "c": 12.196}, "sites": [["Rb", "4a", 0, 0.0778, 0], ["Rb", "4a", 0, 0.3291, 0.2072], ["Pt", "4a", 0, 0.3715, 0.8681], ["S", "4a", 0, 0.0557, 0.2651], ["S", "4a", 0, 0.2001, 0.4713]], "relaxed_in": "r²SCAN+rVV10", "starting_structure": "a guess, made by putting other elements into another crystal's structure, and relaxing or resizing it with learned potentials"}, "values": {"electron_mass_mₑ": 0.82, "electron_masses_by_direction_mₑ": {"along a": 0.33, "along c": 1.9, "along b": 9.2}, "electron_density_of_states_mass_mₑ": 3.5, "effective_density_of_conduction_states_at_300_K_per_cm3": 1.6e+20, "conduction_bottom_at": "near k = (0.25, 0.32, 0)", "distance_to_the_next_conduction_band_eV": 0.03, "hole_mass_mₑ": 1.6, "hole_masses_by_direction_mₑ": {"along a": 0.79, "along c": 2.2, "along b": 6.5}, "hole_density_of_states_mass_mₑ": 2.4, "effective_density_of_valence_states_at_300_K_per_cm3": 9.6e+19, "valence_top_at": "Γ", "distance_to_the_next_valence_band_eV": 0.03}, "ground_state": {"method": "r²SCAN+rVV10", "program": "dft", "energy_above_hull_meV_per_atom": 31, "magnetic_order": "none"}, "notes_on_the_results": {"notes": ["The remaining notes are on the crystal's structure and ground state.", "The crystal lies 31 meV per atom above another structure of this formula, a measured one (COD 1534324) in space group Immm."]}, "run_times": {"this_property": ["r²SCAN+rVV10 single point with band energies, 6 runs (10 atoms, 48 k-points): from 10 s (bands at 50 k-points) to 29 s (bands at 320 k-points) on 16 vCPUs (Intel Xeon), summing to 1.9 min.", "r²SCAN+rVV10 single point with band energies (10 atoms, 48 k-points, bands at 1 k-point): 14 s on 4 vCPUs (Intel Xeon).", "BoltzTraP2, band interpolation and Boltzmann transport (10 atoms, 4 bands, 714 irreducible k-points): 26 s on 4 vCPUs (AMD EPYC).", "Together these used 33 vCPU-minutes."]}}